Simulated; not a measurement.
{"formula": "C12H7F4I2NO", "space_group": "P-1", "property": "Bader charges", "method": {"name": "r²SCAN+rVV10, with Bader's analysis of the density", "program": "our DFT code", "known_error": "In our tests on over 100 crystals, our DFT code's and VASP's mean charges of an element differed by 0.01 e in the median, and by about 0.3 e at most, in perchlorates, where our DFT code's match a calculation with all the electrons."}, "notes": ["Sites are numbered by element in the order of the structure's list, and are given only where an element's atoms differ by 0.05 e or more.", "A Bader charge is not an oxidation state: in a salt it's usually smaller, and in an alloy it also counts how the atoms share the space.", "Our own script averages the atoms' charges, and gives any maximum of the density on a bond between two like atoms of a non-metal or metalloid to those atoms.", "The values leave out spin–orbit coupling.", "The remaining notes are on the crystal's structure and ground state.", "In a crystal of molecules, the gap in r²SCAN+rVV10 was typically 35 to 45% narrower than by G₀W₀ in our tests."], "structure": {"cell": {"a": 7.95, "b": 8.391, "c": 11.321, "alpha": 87, "beta": 78.78, "gamma": 66.72}, "sites": [["C", "2i", 0.0112, 0.3034, 0.086], ["C", "2i", 0.0194, 0.7823, 0.0042], ["C", "2i", 0.1222, 0.1294, 0.9012], ["C", "2i", 0.1234, 0.2615, 0.5265], ["C", "2i", 0.1901, 0.2998, 0.0807], ["C", "2i", 0.1654, 0.0336, 0.3735], ["C", "2i", 0.2021, 0.0781, 0.48], ["C", "2i", 0.238, 0.8636, 0.3325], ["C", "2i", 0.2987, 0.1249, 0.8962], ["C", "2i", 0.3167, 0.9422, 0.5412], ["C", "2i", 0.3309, 0.2099, 0.9855], ["C", "2i", 0.3859, 0.7731, 0.4989], ["H", "2i", -0.0112, 0.336, 0.501], ["H", "2i", 0.1064, 0.2679, 0.6243], ["H", "2i", 0.0771, 0.1323, 0.3215], ["H", "2i", 0.216, 0.3269, 0.4886], ["H", "2i", 0.2157, 0.8212, 0.2506], ["H", "2i", 0.3512, 0.9664, 0.6246], ["H", "2i", 0.4712, 0.661, 0.5432], ["O", "2i", 0.4092, 0.5728, 0.3587], ["N", "2i", 0.3451, 0.7351, 0.3959], ["I", "2i", 0.2244, 0.5697, 0.7804], ["I", "2i", 0.2636, 0.4278, 0.2037], ["F", "2i", 0.0885, 0.0487, 0.8155], ["F", "2i", 0.1867, 0.7842, 0.0033], ["F", "2i", 0.4359, 0.0425, 0.8049], ["F", "2i", 0.5032, 0.2047, 0.9744]], "relaxed_in": "r²SCAN+rVV10", "starting_structure": "a measured one from the Crystallography Open Database"}, "values": {"mean_charges_e": {"C": 0.25, "H": 0.09, "O": -0.66, "N": -0.74, "I": 0.26, "F": -0.68}, "charges_of_unlike_sites_e": {"C1": -0.17, "C2": 0.61, "C3": 0.62, "C4": -0.02, "C5": -0.17, "C6": 0.01, "C7": 0.02, "C8": 0.43, "C9": 0.64, "C10": 0.0, "C11": 0.62, "C12": 0.39, "H1": 0.04, "H2": 0.03, "H3": 0.08, "H4": 0.04, "H5": 0.13, "H6": 0.09, "H7": 0.17}, "mean_basin_volumes_Å3": {"C": 9.8, "H": 6.5, "O": 15.4, "N": 10.2, "I": 43.1, "F": 15.4}}, "ground_state": {"method": "r²SCAN+rVV10", "program": "our DFT code", "energy_above_hull_meV_per_atom": 422, "magnetic_order": "none"}, "run_times": {"this_property": ["Our DFT code, r²SCAN+rVV10 single point with Bader charges (54 atoms, 75 k-points): 41 s on 16 vCPUs (AMD EPYC)."]}}